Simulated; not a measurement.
{"formula": "Ta6Si5", "space_group": "Ibam", "property": "electric field gradients and quadrupole couplings", "method": {"name": "r²SCAN", "program": "dft", "known_error": "In our tests on 74 crystals, 83 quadrupole couplings of various elements lay typically 10% from the measured ones, and within 25% four times in five, though small ones can be far off."}, "notes": ["The gradients are for atoms at rest. Vzz is the tensor's principal value of largest size. A coupling is the size of eQVzz/h, for the isotope's tabulated quadrupole moment Q (Stone, IAEA, INDC(NDS)-0833, 2021). A site's number counts its element's sites in the structure's order.", "Spin–orbit coupling is left out, which can move the gradients at and beside Ta. In our tests it moved some heavy elements' by next to nothing, and Bi's in Bi₂Se₃ by over half."], "caution": "Some of these results are doubtful; see the notes after them.", "values": {"sites": {"Ta1": {"Vzz_1e21_V_per_m2": -18.3, "asymmetry": 0.95, "Vzz_axis": "along c (towards a neighbouring Ta)", "isotope": "181Ta", "quadrupole_coupling_size_MHz": 1405, "highest_NQR_line_MHz": 272}, "Ta2": {"Vzz_1e21_V_per_m2": 7.33, "asymmetry": 0.48, "Vzz_axis": "at 66° to its shortest bond (to Si)", "isotope": "181Ta", "quadrupole_coupling_size_MHz": 562, "highest_NQR_line_MHz": 117}, "Ta3": {"Vzz_1e21_V_per_m2": -17.2, "asymmetry": 0.71, "Vzz_axis": "at 33° to its shortest bond (to Si)", "isotope": "181Ta", "quadrupole_coupling_size_MHz": 1320, "highest_NQR_line_MHz": 268}, "Si1": {"Vzz_1e21_V_per_m2": -4.92, "asymmetry": 0.38}, "Si2": {"Vzz_1e21_V_per_m2": -5.21, "asymmetry": 0.49}, "Si3": {"Vzz_1e21_V_per_m2": -4.41, "asymmetry": 0.81}}}, "structure": {"cell": {"a": 7.856, "b": 16.719, "c": 5.181}, "sites": [["Ta", "8g", 0, 0.3102, 0.25], ["Ta", "8j", 0.1156, 0.1448, 0], ["Ta", "8j", 0.2481, 0.4355, 0], ["Si", "4a", 0, 0, 0.25], ["Si", "8j", 0.0867, 0.5626, 0], ["Si", "8j", 0.203, 0.7856, 0]], "relaxed_in": "r²SCAN", "starting_structure": "a calculated one from the Open Quantum Materials Database"}, "ground_state": {"method": "r²SCAN", "program": "dft", "energy_above_hull_meV_per_atom": 91, "magnetic_order": "none"}, "notes_on_the_results": {"notes": ["By Löwdin's projections, Ta1's d orbitals hold 4.33 electrons, and dxy + dx²−y² − (dxz + dyz)/2 − dz² is −0.12, with z along the axis of Vzz; Ta2's d orbitals hold 4.11 electrons, and dxy + dx²−y² − (dxz + dyz)/2 − dz² is +0.03, with z along the axis of Vzz; Ta3's d orbitals hold 4.37 electrons, and dxy + dx²−y² − (dxz + dyz)/2 − dz² is −0.17, with z along the axis of Vzz. These counts move charge from anions to cations, so they compare only between sites with like neighbours, and to about 0.03 electron. A positive imbalance makes Vzz more positive, but uneven p orbitals, which aren't counted, often outweigh it.", "At Si1, Si2 and Si3, a coarser mesh of k-points may change the gradient by up to a quarter, or by 0.04 × 10²¹ V/m² where it is small.", "Where the asymmetry is near 1, Vzz's sign and axis say little."]}, "run_times": {"this_property": ["r²SCAN single point with electric field gradients, 2 runs (22 atoms): 14 s (320 k-points) and 16 s (576 k-points) on 16 vCPUs (AMD EPYC).", "r²SCAN single point (22 atoms, 320 k-points): 22 s on 16 vCPUs (AMD EPYC).", "Together these used 14 vCPU-minutes."]}}